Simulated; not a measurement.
{"material": "amorphous Zr₈₇Ti₁₃ oxide", "family": "amorphous high-κ oxides", "design": {"base": "Zr", "second": "Ti", "second_percent": 13, "third": null, "third_percent": 0, "fourth": null, "fourth_percent": 0, "nitrogen": 0}, "nominal_atomic_percent": {"O": 66.67, "Ti": 4.33, "Zr": 29.0}, "method": "One cell of this glass, which learned potentials quenched from the melt and DFT then relaxed. One cell's values scatter about the glass's. Springs kept the hot anions from pairing. So fast a quench leaves more disorder than a real glass has, and the composition may really crystallise or unmix. VASP then calculated the cells in r²SCAN+rVV10 at one k-point, without spin. A cell counts as relaxed if no force is over 0.15 eV/Å. A learned potential proposes how the ions follow a strain or a field, and directions in which it slides are pinned. That can leave one cell's modulus a fifth too high. The moduli are Voigt's averages, an upper bound. Neighbours are counted within 1.32 times the cation's usual distance to its three nearest anions, and their means are over the cations. The mean bond length averages each kind of bond's median. The formation energy is from the elements' crystals and molecules, whose runs had their own cutoff and k-meshes, with no correction. The electrons' responses are plain r²SCAN's. The spectrum is of independent electrons on a finer mesh, with the empty bands raised by HSE06's shift. Tauc's line is fitted where α is 30,000 to 200,000 per cm, and no gap is given where it ends well below the cells' lowest transitions. The index is at 633 nm, from ε∞ in a finite field, with that spectrum's dispersion.", "check_against_measurements": {"summary": "Against measurements on dense films and bulk glasses of oxides and oxynitrides, this method's mean error, and its root-mean-square error in a change, were: density 1% low and 5% (45 cases); Young's modulus 18% low and 21% (29 cases); index 1% high and 3% (34 cases); dielectric constant κ 3% low and 37% (76 cases); Tauc gap 13% low and 23% (31 cases, and 1 with no value). Over amorphous materials of all sorts, they were 1% high and 2% for 50 bond lengths, and 1% high and 13% for 53 coordination numbers. No formation energy or thermal conductivity was compared.", "properties": {"density": {"bar": "met", "least_change_taken_as_resolved": "12%"}, "Young's modulus": {"bar": "missed, with an error in a change of 21% (23% among films), against a bar of 11% and 64% for predicting no change", "least_change_taken_as_resolved": "26%"}, "refractive index": {"bar": "missed, with an error in a change of 4.1% among films, against a bar of 3.5% and 19% for predicting no change", "least_change_taken_as_resolved": "7%"}, "dielectric constant κ": {"bar": "missed, with an error in a change of 37% (45% among films), against a bar of 15% and 90% for predicting no change", "least_change_taken_as_resolved": "57%"}, "Tauc gap": {"bar": "missed, with an error in a change of 23%, against a bar of 9% and 39% for predicting no change", "least_change_taken_as_resolved": "26%"}, "mean bond length": {"bar": "missed, with an error in a change of 2.7% among films, against a bar of 2% and 22% for predicting no change", "least_change_taken_as_resolved": "4%"}, "mean coordination number": {"bar": "missed, with an error in a change of 13% (15% among films), against a bar of 10% and 69% for predicting no change", "least_change_taken_as_resolved": "17%"}}}, "known_limit": "In the comparison with measurements, five of nine films with much La or Zr had a calculated κ of 1.6 to 1.8 times the measured one, though two of LaLuO₃ had a third too little. So a rise in κ that comes from adding either may not be real.", "atoms_in_the_cell": {"O": 68, "Ti": 5, "Zr": 29}, "density_g_per_cm3": 5.432, "youngs_modulus_gpa": 153.065, "mean_coordination": 6.588, "mean_bond_length_angstrom": 2.116, "formation_energy_ev_per_atom": -3.62, "static_dielectric_constant": 23.653, "refractive_index": 2.254, "tauc_gap_ev": 4.472, "bulk_modulus_gpa": 143.762, "shear_modulus_gpa": 57.867, "electronic_dielectric_constant": 4.886, "hse06_gap_between_levels_at_gamma_ev": 4.298, "failures": [], "structure_from_the_learned_potential": {"cubic_cell_side_angstrom": 10.668, "positions_angstrom": {"O": [[9.268, 10.625, 4.44], [7.801, 2.746, 7.477], [6.021, 7.716, 1.607], [8.965, 2.748, 4.658], [3.763, 4.203, 2.109], [0.842, 6.067, 7.111], [1.626, 9.52, 8.889], [9.879, 7.248, 9.085], [6.48, 0.77, 5.673], [4.232, 0.967, 1.047], [7.895, 8.559, 10.111], [8.622, 8.947, 1.953], [1.327, 9.812, 3.548], [7.063, 0.051, 0.866], [6.986, 4.147, 5.32], [6.336, 6.766, 5.551], [6.402, 1.789, 2.975], [5.087, 3.155, 10.132], [9.568, 4.193, 8.921], [0.377, 7.544, 4.295], [9.851, 5.354, 4.885], [10.446, 2.829, 6.883], [4.136, 6.225, 7.086], [8.657, 8.492, 7.364], [2.027, 10.103, 0.833], [4.142, 10.239, 5.682], [5.145, 2.453, 7.487], [7.542, 2.56, 9.919], [2.093, 3.616, 5.887], [0.346, 8.917, 6.707], [0.463, 7.677, 1.838], [6.27, 9.254, 7.025], [3.236, 0.601, 7.829], [2.782, 2.043, 9.615], [1.019, 4.128, 2.574], [3.869, 8.691, 7.719], [9.256, 3.82, 2.336], [10.004, 0.637, 1.878], [0.992, 1.864, 3.653], [3.833, 9.798, 3.102], [5.83, 7.539, 9.203], [8.934, 0.237, 9.589], [0.521, 1.18, 8.684], [2.085, 5.762, 4.026], [1.865, 7.006, 9.797], [6.916, 3.649, 1.377], [8.604, 5.95, 7.023], [6.315, 9.192, 4.31], [2.053, 4.3, 9.023], [6.332, 5.466, 3.087], [9.239, 0.394, 7.014], [5.332, 0.051, 9.428], [4.152, 5.652, 10.617], [6.311, 5.03, 7.948], [3.691, 1.756, 3.771], [7.889, 5.957, 10.349], [4.254, 4.583, 5.051], [10.368, 5.535, 0.493], [10.393, 9.134, 0.02], [1.472, 0.83, 6.173], [4.444, 7.27, 3.813], [3.863, 8.683, 10.421], [8.756, 6.522, 2.49], [10.073, 2.623, 0.168], [1.921, 2.281, 1.327], [2.889, 7.316, 1.699], [2.717, 7.943, 5.615], [8.641, 8.164, 4.727]], "Ti": [[5.633, 5.134, 6.065], [1.729, 8.295, 0.457], [0.134, 2.514, 1.847], [6.286, 3.295, 8.542], [8.97, 10.398, 0.709]], "Zr": [[2.488, 5.612, 5.989], [3.246, 0.092, 9.914], [1.869, 2.262, 7.725], [7.91, 9.859, 5.91], [7.423, 3.536, 3.367], [3.232, 3.656, 0.053], [0.41, 5.533, 9.151], [10.617, 5.737, 3.059], [8.868, 4.051, 6.292], [3.873, 7.057, 9.089], [10.401, 1.398, 5.299], [10.19, 9.542, 8.584], [2.497, 8.045, 3.562], [2.618, 3.511, 3.776], [9.349, 2.037, 8.688], [9.974, 7.195, 6.128], [7.685, 6.956, 8.571], [4.585, 6.093, 1.988], [10.068, 9.129, 3.37], [2.236, 9.658, 6.852], [7.028, 7.352, 3.441], [6.068, 1.845, 0.796], [5.273, 0.343, 4.024], [4.852, 8.184, 5.86], [9.262, 7.376, 0.583], [5.998, 9.038, 0.0], [8.634, 4.151, 0.326], [2.475, 0.57, 2.524], [5.217, 0.368, 7.318]]}}, "structure_relaxed_by_dft": {"cubic_cell_side_angstrom": 10.669, "positions_angstrom": {"O": [[9.271, 10.601, 4.457], [7.809, 2.784, 7.487], [6.011, 7.739, 1.596], [8.942, 2.704, 4.634], [3.797, 4.19, 2.12], [0.829, 6.039, 7.092], [1.546, 9.593, 8.857], [9.864, 7.242, 9.062], [6.478, 0.772, 5.696], [4.23, 0.967, 1.043], [7.895, 8.553, 10.072], [8.606, 8.936, 1.946], [1.319, 9.82, 3.584], [7.083, 0.048, 0.843], [6.981, 4.156, 5.304], [6.346, 6.766, 5.56], [6.396, 1.78, 2.967], [5.141, 3.219, 10.168], [9.617, 4.154, 8.981], [0.374, 7.53, 4.295], [9.832, 5.342, 4.856], [10.446, 2.833, 6.837], [4.134, 6.228, 7.081], [8.608, 8.451, 7.33], [2.004, 10.104, 0.845], [4.135, 10.238, 5.689], [5.14, 2.464, 7.511], [7.547, 2.527, 9.915], [2.109, 3.634, 5.883], [0.325, 8.853, 6.705], [0.466, 7.66, 1.86], [6.247, 9.248, 7.036], [3.223, 0.588, 7.832], [2.945, 2.111, 9.562], [1.064, 4.128, 2.518], [3.832, 8.687, 7.724], [9.289, 3.838, 2.351], [10.049, 0.565, 1.908], [0.994, 1.879, 3.651], [3.825, 9.806, 3.105], [5.799, 7.529, 9.212], [9.01, 0.21, 9.599], [0.613, 1.408, 8.771], [2.09, 5.764, 4.003], [1.832, 7.04, 9.794], [6.949, 3.646, 1.382], [8.619, 5.897, 7.054], [6.322, 9.207, 4.317], [2.093, 4.366, 9.037], [6.333, 5.487, 3.079], [9.257, 0.377, 7.042], [5.317, 0.054, 9.431], [4.14, 5.679, 10.647], [6.288, 5.048, 7.956], [3.687, 1.759, 3.772], [7.891, 5.933, 10.321], [4.25, 4.608, 5.028], [10.368, 5.538, 0.507], [10.398, 9.088, 0.036], [1.465, 0.827, 6.186], [4.451, 7.284, 3.833], [3.828, 8.709, 10.408], [8.746, 6.518, 2.478], [10.017, 2.553, 0.232], [1.916, 2.246, 1.288], [2.898, 7.333, 1.704], [2.705, 7.93, 5.615], [8.63, 8.157, 4.71]], "Ti": [[5.632, 5.136, 6.06], [1.734, 8.297, 0.48], [0.14, 2.516, 1.873], [6.295, 3.308, 8.559], [8.992, 10.392, 0.719]], "Zr": [[2.485, 5.646, 5.976], [3.21, 0.138, 9.926], [1.936, 2.315, 7.697], [7.899, 9.864, 5.909], [7.426, 3.527, 3.367], [3.253, 3.685, 0.065], [0.416, 5.538, 9.134], [10.621, 5.726, 3.02], [8.88, 4.029, 6.256], [3.849, 7.06, 9.081], [10.401, 1.381, 5.3], [10.13, 9.417, 8.595], [2.486, 8.052, 3.568], [2.64, 3.527, 3.779], [9.371, 2.018, 8.688], [9.942, 7.169, 6.102], [7.641, 6.928, 8.552], [4.593, 6.093, 2.006], [10.067, 9.11, 3.364], [2.2, 9.656, 6.846], [7.025, 7.379, 3.428], [6.08, 1.849, 0.792], [5.263, 0.346, 4.032], [4.85, 8.188, 5.861], [9.237, 7.361, 0.58], [5.983, 9.043, 10.655], [8.654, 4.14, 0.33], [2.456, 0.575, 2.534], [5.2, 0.366, 7.338]]}}, "run_times": ["melt and quench on the learned potential PET-MAD-S 1.6 (with VASP's single points, to correct its pressure), 6 runs (99 to 102 atoms): 3,525 to 6,888 s each on 4 vCPUs (AMD EPYC, Intel Xeon).", "r²SCAN+rVV10 relaxation in VASP, 6 runs (99 to 102 atoms): 272 to 777 s each on 16 vCPUs (AMD EPYC, Intel Xeon).", "r²SCAN response to a field in VASP, 4 runs (99 to 102 atoms): 1,227 to 2,965 s each on 16 vCPUs (AMD EPYC, Intel Xeon).", "r²SCAN+rVV10 force constants in VASP, 4 runs (99 to 102 atoms): 513 to 1,031 s each on 16 vCPUs (AMD EPYC, Intel Xeon).", "r²SCAN+rVV10 elastic constants in VASP, 6 runs (99 to 102 atoms): 944 to 2,569 s each on 16 vCPUs (AMD EPYC, Intel Xeon).", "HSE06 levels in VASP, 4 runs (99 to 102 atoms): 169 to 305 s each on 16 vCPUs (AMD EPYC, Intel Xeon).", "r²SCAN optical spectrum in VASP, 4 runs (99 to 102 atoms): 554 to 876 s each on 16 vCPUs (AMD EPYC, Intel Xeon)."]}